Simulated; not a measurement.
{"formula": "Ni3RhGa4", "space_group": "I4/mmm", "property": "plasma frequency and Fermi velocity", "method": {"name": "r²SCAN", "program": "The DFT code and BoltzTraP2 26.3.1", "known_error": "In our tests on 28 metals, its plasma frequencies missed the measured ones by 13% in the median and were mostly too high, most of all in the magnets Fe and FeSn, at 1.7 and 2.6 times the measured."}, "notes": ["BoltzTraP2 interpolated the bands from 1683 irreducible k-points. The sums over the Fermi surface are at 300 K, without spin–orbit coupling. The plasma frequency is Drude's, unscreened. All electrons are taken to have one mean free path λ, which isn't calculated. Correlations that make electrons heavier are left out.", "These are the figures of the magnetic order that is given, and can change much with that order."], "caution": "The crystal's structure or ground state is in some doubt; see the notes after the results.", "values": {"plasma_frequency_eV": 4.71, "rms_fermi_velocity_1e5_m_per_s": 4.88, "resistivity_times_mean_free_path_1e-16_ohm_m2": 11.8, "lowest_plasma_frequency_eV": 4.49, "highest_plasma_frequency_eV": 4.82, "resistivity_times_mean_free_path_along_best_axis_1e-16_ohm_m2": 11.0, "resistivity_times_mean_free_path_along_worst_axis_1e-16_ohm_m2": 14.0}, "structure": {"cell": {"a": 4.002, "c": 12.409}, "sites": [["Ni", "2a", 0, 0, 0], ["Ni", "4e", 0, 0, 0.2554], ["Rh", "2b", 0, 0, 0.5], ["Ga", "8g", 0, 0.5, 0.1297]], "relaxed_in": "r²SCAN", "starting_structure": "a calculated one from the Alexandria database"}, "ground_state": {"method": "r²SCAN", "program": "dft", "energy_above_hull_meV_per_atom": 60, "magnetic_order": "antiferromagnetic", "kind_of_order_is_decided_in_this_method": false}, "notes_on_the_results": {"notes": ["The plasma frequency is 4.82 eV in the ab plane and 4.49 along c, with a root mean square of 4.71. On their own k-mesh, these sums have 0.44 states per eV and atom at the Fermi level.", "The resistivity times λ is 11.0 × 10⁻¹⁶ Ω m² in the ab plane and 14.0 along c, with a harmonic mean of 11.8.", "The remaining notes are on the crystal's structure and ground state.", "The magnetic order is undecided, since the lowest states are too close to rank with confidence. Only some starts reach its moments, and DFT often gives such a metal moments that the real one lacks, so this one's may not be real."]}, "run_times": {"this_property": ["r²SCAN single point with band energies, 13 runs (16 atoms, 432 k-points, spin-polarised): from 28 s (bands at 50 k-points) to 1.9 min (bands at 320 k-points) on 16 vCPUs, summing to 16 min.", "BoltzTraP2, band interpolation and Boltzmann transport, 5 runs (16 atoms, 20 bands): from 9 s (50 irreducible k-points) to 46 s (1,683 irreducible k-points) on 4 vCPUs (Intel Xeon), summing to 95 s.", "Together these used 4.3 vCPU-hours."]}}